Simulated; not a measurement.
{"formula": "Cr2AlB2", "space_group": "P4/mbm", "property": "Bader charges", "method": {"name": "r²SCAN, with Bader's analysis of the density", "program": "our DFT code", "known_error": "In our tests on over 100 crystals, our DFT code's and VASP's mean charges of an element differed by 0.01 e in the median, and by about 0.3 e at most, in perchlorates, where our DFT code's match a calculation with all the electrons."}, "notes": ["A Bader charge is not an oxidation state: in a salt it's usually smaller, and in an alloy it also counts how the atoms share the space.", "Our own script averages the atoms' charges, and gives any maximum of the density on a bond between two like atoms of a non-metal or metalloid to those atoms.", "Electrons between the atoms, as in an electride, count as an atom's unless the density has a maximum there.", "The remaining notes are on the crystal's structure and ground state.", "r²SCAN puts the magnetic metals Cr, Fe and Co too low in energy beside many of their compounds, so one that has been made can seem unstable, most of all where that element is among its competing phases."], "caution": "The crystal's structure or ground state is in some doubt; see the notes after the results.", "values": {"mean_charges_e": {"Cr": 0.44, "Al": 2.14, "B": -1.51}, "mean_basin_volumes_Å3": {"Cr": 10.0, "Al": 4.3, "B": 10.5}}, "structure": {"cell": {"a": 5.568, "c": 2.928}, "sites": [["Cr", "4g", 0.1717, 0.6717, 0], ["Al", "2b", 0, 0, 0.5], ["B", "4h", 0.3869, 0.8869, 0.5]], "relaxed_in": "r²SCAN", "starting_structure": "a calculated one from the Alexandria database"}, "ground_state": {"method": "r²SCAN", "program": "our DFT code", "energy_above_hull_meV_per_atom": 23, "magnetic_order": "antiferromagnetic"}, "notes_on_the_results": {"notes": ["The remaining notes are on the crystal's structure and ground state.", "The crystal lies 23 meV per atom above another structure of this formula, one from the Materials Project in space group Cmmm.", "DFT often gives a metal weak moments that the real one lacks, so this one's may not be real."]}, "run_times": {"this_property": ["Our DFT code, r²SCAN single point with Bader charges (10 atoms, 980 k-points, spin-polarised): 28 s on 16 vCPUs (Intel Xeon)."]}}